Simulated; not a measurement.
{"title": "Si₂H₆(g) → SiH₃* + SiH₃*, at two neighbouring top atoms (bare Si and bare Si) on otherwise H-covered Si(111)", "sort": "dissociative adsorption", "process": "epitaxy on Si from the vapour, or its doping, pretreatment or contamination", "equation": "Si₂H₆(g) → SiH₃* + SiH₃*", "surface": "H-covered Si(111): unreconstructed. Each dangling bond bears H, except at the reacting site. The site is two neighbouring top atoms (Si and Si), which are bare. What it costs to uncover a site isn't counted. In the equation, * marks a group on the surface.", "molecules": ["disilane"], "series": [{"series": "dissociative adsorption, as the face changes (reaction: Si₂H₆(g) → SiH₃* + SiH₃*; crystal: Si; cover of the other sites: H)", "what_changes": "the face", "here": "(111), at two neighbouring top atoms (bare Si and bare Si)"}, {"series": "dissociative adsorption, as the reaction changes (crystal: Si; face: (111); cover of the other sites: H; at two neighbouring top atoms (bare Si and bare Si))", "what_changes": "the reaction", "here": "Si₂H₆(g) → SiH₃* + SiH₃*"}], "method": {"slab": "The slab has 8 atomic layers, and was built at the bulk's r²SCAN+rVV10 lattice constants. Its lowest two layers are held, as is the underside's ending of H. The top's reconstruction and cover were chosen, and weren't tested against others. For this record DFT relaxed all but the 27 held atoms of the slab's 88 (Si₇₂H₁₆), in a periodic cell of 11.53 by 11.53 Å at 120° (1.15 nm²) that is 30 Å high.", "dft": "Plane-wave PAW DFT in our DFT code, with a cutoff of 510 eV (around which the plane waves fade out), a 2×2 mesh of k-points shifted from Γ by 0.5 and 0.5 of a step, Gaussian smearing of 0.02 eV and a dipole correction. Each gas is one molecule in a box, at the same cutoff. Structures were converged on r²SCAN+rVV10's own forces, to 0.03 eV/Å unless a doubt says otherwise, by our optimiser, in which a learned potential only chooses the next point. Each energy is then a single point with a search for lower electronic states, magnetic ones included. The values in HSE06-D3(BJ), rev-vdW-DF2 and RPBE are such single points on r²SCAN+rVV10's structures, and not those methods' own minima or saddles. RPBE has no dispersion term, so can put a state that dispersion binds, as it does a large adsorbed molecule, far too high.", "search": "Paths were searched with the potential PET-MAD (PET-MAD-S 1.6, learned from r²SCAN without spin), with D3(BJ) added. From 2 choices of reacting atoms it relaxed 102 poses with the bonds half made, tried to climb from 10 of them to saddles, and drove the bonds from 26 other starts, and found 2 paths, repeats included. 2 of the lowest paths were then tried in DFT. The record gives one that runs downhill from the gas if there is one, and otherwise the lowest, preferring those without side reactions. Each saddle has a negative curvature in DFT, and was followed down on both sides. A lower path, or another reaction altogether, may exist. Any barrier between the gas and the path's start wasn't searched for in DFT.", "zero_point_terms": "They are harmonic, from the vibrations of 15 atoms at and around the reacting bonds, with all the others held. Each is for r²SCAN+rVV10's own states, and needn't suit a method whose value is between others."}, "known_errors": ["This sort of step missed our check against measurements. Against 3 measured activation energies of hydrides' and HCl's sticking on Si(001) and Ge(001), with zero-point terms added and the lowest of our mechanisms for each, r²SCAN+rVV10 was off by 0.33 eV on average (98% of their mean size), and too low in each. On the same structures the error was 0.26 eV (77%) in HSE06-D3(BJ), 0.21 eV (62%) in rev-vdW-DF2, 0.19 eV (57%) in RPBE. An apparent activation energy of sticking is only a rough measure of the saddle's energy from the gas.", "In 94 random steps of this kind, a second search with two to four times the tries found a path more than 0.1 eV lower, or one with no barrier, in 6, where barriers averaged 1.0 eV. Six slower ones hadn't ended, and neither search can find a mechanism that wasn't among its routes.", "On our structures, mostly of non-metals, VASP's single points repeated 133 of r²SCAN+rVV10's barriers to 0.008 eV on average (1% of their mean size), and 159 reaction energies to 0.012 eV (1%). A finer k-mesh moved such values by under 0.01 eV on average (under 1%), and by 0.17 eV at most.", "Energies are electronic ones, extrapolated to no smearing, with no zero-point, thermal or entropy terms and no spin–orbit coupling. They hold for this slab and coverage, and the slab's size wasn't varied for this case."], "reacting_bonds": {"site_and_mechanism": "SiH₃ goes to a surface Si atom and SiH₃ to the other", "bonds_to_form": ["Si89–Si1", "Si90–Si5"], "bonds_to_break": ["Si89–Si90"]}, "outcome": "One saddle was found on the path.", "values": [{"quantity": "barrier", "definition": "The energy of the saddle less that of intermediate 1.", "eV": {"r²SCAN+rVV10": 0.55, "HSE06-D3(BJ)": 0.62, "rev-vdW-DF2": 0.55, "RPBE": 0.7}, "agreement": "The slab's 3 methods with dispersion span 0.07 eV, or 13% of r²SCAN+rVV10's value.", "zero_point_term_to_add_eV": {"r²SCAN+rVV10": -0.05}}, {"quantity": "saddle's energy from the gas", "definition": "The energy of the saddle less that of the reactants apart. It's negative where the saddle lies below the gas's level.", "eV": {"r²SCAN+rVV10": 0.25, "HSE06-D3(BJ)": 0.09, "rev-vdW-DF2": 0.19, "RPBE": 0.97}, "agreement": "The slab's 3 methods with dispersion agree on the sign, and span 0.16 eV, or 64% of r²SCAN+rVV10's value. RPBE, without dispersion, has the same sign as r²SCAN+rVV10.", "zero_point_term_to_add_eV": {"r²SCAN+rVV10": -0.04}}, {"quantity": "reverse barrier", "definition": "The energy of the saddle less that of the path's end.", "eV": {"r²SCAN+rVV10": 3.03, "HSE06-D3(BJ)": 3.13, "rev-vdW-DF2": 3.02, "RPBE": 3.02}, "agreement": "The slab's 3 methods with dispersion span 0.11 eV, or 4% of r²SCAN+rVV10's value.", "zero_point_term_to_add_eV": {"r²SCAN+rVV10": -0.09}}, {"quantity": "largest rise", "definition": "Each method's own largest rise from one state to a later one, between the reactants and the products, among the states that it calculated. In r²SCAN+rVV10 it's from intermediate 1 to the saddle.", "eV": {"r²SCAN+rVV10": 0.55, "HSE06-D3(BJ)": 0.62, "rev-vdW-DF2": 0.55, "RPBE": 0.97}, "agreement": "The slab's 3 methods with dispersion span 0.07 eV, or 13% of r²SCAN+rVV10's value.", "zero_point_term_to_add_eV": {"r²SCAN+rVV10": -0.05}}, {"quantity": "adsorption energy", "definition": "The energy of intermediate 1 less that of the reactants apart. It's negative where the gas binds, before it reacts. Only places near the reacting sites were searched.", "eV": {"r²SCAN+rVV10": -0.31, "HSE06-D3(BJ)": -0.53, "rev-vdW-DF2": -0.36, "RPBE": 0.27}, "agreement": "The slab's 3 methods with dispersion agree on the sign, and span 0.22 eV, or 71% of r²SCAN+rVV10's value. RPBE, without dispersion, has the opposite sign to r²SCAN+rVV10.", "zero_point_term_to_add_eV": {"r²SCAN+rVV10": 0.01}}, {"quantity": "reaction energy", "definition": "The energy of the path's end less that of the reactants apart. It's negative where the step releases energy. The product is the minimum in which this path ends, and may not be the lowest.", "eV": {"r²SCAN+rVV10": -2.79, "HSE06-D3(BJ)": -3.03, "rev-vdW-DF2": -2.82, "RPBE": -2.05}, "agreement": "The slab's 3 methods with dispersion agree on the sign, and span 0.24 eV, or 9% of r²SCAN+rVV10's value. RPBE, without dispersion, has the same sign as r²SCAN+rVV10.", "zero_point_term_to_add_eV": {"r²SCAN+rVV10": 0.05}}], "rate_constants": {"about": "log₁₀ of rates in s⁻¹ over one saddle at one site, by harmonic transition-state theory. Each takes its method's energies, and r²SCAN+rVV10's quantum vibrations of the atoms that the zero-point terms cover, with those under 50 cm⁻¹ raised to that. The spread is that of the methods with dispersion. It isn't the whole error, since tunnelling, other paths, anharmonic motion and the other atoms' entropy are left out. None is given where a barrier is too low for the theory, or from a molecule that the method binds by under 3kT. They haven't been checked against measurements, and aren't rates of growth or etching.", "tables": [{"of": "From the gas over the saddle. It's for a free site and an ideal gas at 1 Torr, and holds while adsorbed molecules mostly desorb again. None is given where they would mostly fill the site.", "rates": [{"celsius": 400, "log10_per_second": {"r²SCAN+rVV10": 0.4, "HSE06-D3(BJ)": 1.5, "rev-vdW-DF2": 0.8, "RPBE": -5.0}, "spread_in_decades": 1.1}, {"celsius": 600, "log10_per_second": {"r²SCAN+rVV10": 1.0, "HSE06-D3(BJ)": 1.8, "rev-vdW-DF2": 1.3, "RPBE": -3.2}, "spread_in_decades": 0.8}, {"celsius": 800, "log10_per_second": {"r²SCAN+rVV10": 1.4, "HSE06-D3(BJ)": 2.1, "rev-vdW-DF2": 1.6, "RPBE": -2.0}, "spread_in_decades": 0.7}, {"celsius": 1000, "log10_per_second": {"r²SCAN+rVV10": 1.7, "HSE06-D3(BJ)": 2.3, "rev-vdW-DF2": 1.9, "RPBE": -1.2}, "spread_in_decades": 0.6}]}, {"of": "From intermediate 1 over the saddle. The molecule can desorb instead, so this doesn't rank gases by how readily they react.", "rates": [{"celsius": 400, "log10_per_second": {"r²SCAN+rVV10": 8.0, "HSE06-D3(BJ)": 7.5, "rev-vdW-DF2": 8.0, "RPBE": null}, "spread_in_decades": 0.5}, {"celsius": 600, "log10_per_second": {"r²SCAN+rVV10": 8.8, "HSE06-D3(BJ)": 8.5, "rev-vdW-DF2": 8.9, "RPBE": null}, "spread_in_decades": 0.4}, {"celsius": 800, "log10_per_second": {"r²SCAN+rVV10": 9.4, "HSE06-D3(BJ)": 9.1, "rev-vdW-DF2": 9.4, "RPBE": null}, "spread_in_decades": 0.3}, {"celsius": 1000, "log10_per_second": {"r²SCAN+rVV10": null, "HSE06-D3(BJ)": 9.5, "rev-vdW-DF2": 9.8, "RPBE": null}}]}, {"of": "Backwards from the path's end over the saddle.", "rates": [{"celsius": 400, "log10_per_second": {"r²SCAN+rVV10": -9.0, "HSE06-D3(BJ)": -9.7, "rev-vdW-DF2": -8.9, "RPBE": -8.9}, "spread_in_decades": 0.8}, {"celsius": 600, "log10_per_second": {"r²SCAN+rVV10": -3.9, "HSE06-D3(BJ)": -4.4, "rev-vdW-DF2": -3.8, "RPBE": -3.8}, "spread_in_decades": 0.6}, {"celsius": 800, "log10_per_second": {"r²SCAN+rVV10": -0.7, "HSE06-D3(BJ)": -1.1, "rev-vdW-DF2": -0.6, "RPBE": -0.6}, "spread_in_decades": 0.5}, {"celsius": 1000, "log10_per_second": {"r²SCAN+rVV10": 1.5, "HSE06-D3(BJ)": 1.2, "rev-vdW-DF2": 1.6, "RPBE": 1.6}, "spread_in_decades": 0.4}]}]}, "notes": ["Where two minima follow each other on the path, the saddle between them wasn't located. They can differ in conformation or in bonding."], "states": {"about": "All of these are r²SCAN+rVV10's, unless a key names another method. An atom's number is its place in the cell, and a bonded neighbour is any atom within about 1.3 times the sum of the covalent radii, which at a saddle can be a mere contact. Energies count from the surface before the step, with any arriving gas far away. An imaginary wavenumber is from DFT's curvature along a direction that the optimiser's model gave, so its size is a lower limit. Stiff vibrations are the harmonic ones above 1300 cm⁻¹, of the atoms around the reacting bonds alone. Bader's charges are left out where their basins were doubtful, and on a slab with covalent bonds between like atoms, where their signs can mislead. Löwdin's are on another scale, and are too positive by the electrons that their orbitals miss, as their mean shows. Atoms' moments are Hirshfeld's. A slab's gap and edges are those of the whole thin slab at its k-points, surface states and underside included, so they aren't the material's own. Those points omit Γ, so they can overstate even the slab's gap, and serve only to compare states. Where a molecule has no bound empty level, its LUMO is a state of its box. The dipole is the whole cell's, and is positive where its positive end is on top.", "in_order": [{"state": "the surface before the step", "is": "a minimum", "bonded_neighbours_Å": {"Si1": "Si10 2.33, Si14 2.33, Si13 2.33", "Si5": "Si18 2.33, Si14 2.33, Si17 2.33"}, "loewdin_charges_e": {"Si1": 0.03, "Si5": 0.03, "mean of all atoms": 0.04}, "moments_muB": {"cell": 0.0, "Si1": -0.58, "Si5": 0.58}, "gap_eV": {"r²SCAN+rVV10": 1.05, "HSE06-D3(BJ)": 1.42}, "band_edges_from_the_vacuum_eV": {"r²SCAN+rVV10": {"highest_filled": -5.02, "lowest_empty": -3.98}, "HSE06-D3(BJ)": {"highest_filled": -5.24, "lowest_empty": -3.82}}, "dipole_e_Å": -0.02}, {"state": "the arriving gas", "is": "a molecule of Si₂H₆", "lengths_Å": {"Si89–Si90": 2.34}, "stiff_vibrations_per_cm": [2209, 2214, 2215, 2216, 2224, 2225], "bonded_neighbours_Å": {"Si89": "H94 1.48, H95 1.48, H96 1.48, Si90 2.34", "Si90": "H93 1.48, H92 1.48, H91 1.48, Si89 2.34"}, "loewdin_charges_e": {"Si89": 0.4, "Si90": 0.4, "mean of all atoms": 0.05}, "homo_lumo_gap_eV": {"r²SCAN+rVV10": 7.19, "HSE06-D3(BJ)": 7.45}}, {"state": "the path's start", "is": "a minimum", "energy_eV": -0.31, "lengths_Å": {"Si89–Si1": 3.64, "Si90–Si5": 4.12, "Si89–Si90": 2.35}}, {"state": "intermediate 1", "is": "a minimum", "energy_eV": -0.31, "lengths_Å": {"Si89–Si1": 3.59, "Si90–Si5": 4.09, "Si89–Si90": 2.35}, "stiff_vibrations_per_cm": [2185, 2194, 2201, 2210, 2213, 2219], "bonded_neighbours_Å": {"Si1": "Si14 2.32, Si10 2.33, Si13 2.33", "Si5": "Si18 2.32, Si14 2.33, Si17 2.33", "Si89": "H95 1.49, H94 1.49, H96 1.49, Si90 2.35", "Si90": "H93 1.49, H91 1.49, H92 1.49, Si89 2.35"}, "loewdin_charges_e": {"Si1": 0.03, "Si5": 0.03, "Si89": 0.37, "Si90": 0.37, "mean of all atoms": 0.04}, "moments_muB": {"cell": 0.0, "Si5": 0.55, "Si1": -0.49}, "gap_eV": {"r²SCAN+rVV10": 0.99, "HSE06-D3(BJ)": 1.36}, "dipole_e_Å": -0.03}, {"state": "the saddle", "is": "a saddle", "energy_eV": 0.25, "lengths_Å": {"Si89–Si1": 2.48, "Si90–Si5": 3.69, "Si89–Si90": 2.47}, "angles_deg": {"Si90–Si89–Si1": 89, "Si89–Si90–Si5": 110}, "imaginary_wavenumber_per_cm": 154, "stiff_vibrations_per_cm": [1883, 2050, 2175, 2180, 2213, 2227], "bonded_neighbours_Å": {"Si1": "Si13 2.35, Si14 2.35, Si10 2.36, Si89 2.48", "Si5": "Si18 2.32, Si17 2.33, Si14 2.33", "Si89": "H95 1.49, H96 1.51, H94 1.53, Si90 2.47, Si1 2.48", "Si90": "H93 1.48, H91 1.48, H92 1.49, Si89 2.47"}, "loewdin_charges_e": {"Si1": 0.05, "Si5": 0.03, "Si89": 0.3, "Si90": 0.44, "mean of all atoms": 0.04}, "moments_muB": {"cell": 0.0, "Si5": -0.54, "Si90": 0.23, "Si1": 0.19, "Si89": 0.12}, "gap_eV": {"r²SCAN+rVV10": 0.82, "HSE06-D3(BJ)": 1.19}, "dipole_e_Å": -0.01}, {"state": "intermediate 2", "is": "a minimum", "energy_eV": -2.78, "lengths_Å": {"Si89–Si1": 2.35, "Si90–Si5": 2.34, "Si89–Si90": 4.12}, "stiff_vibrations_per_cm": [2198, 2201, 2209, 2211, 2213, 2219], "bonded_neighbours_Å": {"Si1": "Si89 2.35, Si13 2.35, Si10 2.35, Si14 2.35", "Si5": "Si90 2.34, Si18 2.35, Si14 2.35, Si17 2.35", "Si89": "H96 1.48, H94 1.49, H95 1.49, Si1 2.35", "Si90": "H91 1.49, H92 1.49, H93 1.49, Si5 2.34"}, "loewdin_charges_e": {"Si1": 0.01, "Si5": 0.01, "Si89": 0.39, "Si90": 0.39, "mean of all atoms": 0.04}, "gap_eV": {"r²SCAN+rVV10": 1.26, "HSE06-D3(BJ)": 1.68}, "dipole_e_Å": 0.0}, {"state": "the path's end", "is": "a minimum", "energy_eV": -2.79, "lengths_Å": {"Si89–Si1": 2.35, "Si90–Si5": 2.34, "Si89–Si90": 4.11}, "stiff_vibrations_per_cm": [2200, 2204, 2210, 2212, 2217, 2218], "bonded_neighbours_Å": {"Si1": "Si10 2.35, Si13 2.35, Si14 2.35, Si89 2.35", "Si5": "Si90 2.34, Si14 2.35, Si18 2.35, Si17 2.35", "Si89": "H95 1.49, H96 1.49, H94 1.49, Si1 2.35", "Si90": "H93 1.48, H92 1.49, H91 1.49, Si5 2.34"}, "loewdin_charges_e": {"Si1": 0.0, "Si5": 0.01, "Si89": 0.39, "Si90": 0.39, "mean of all atoms": 0.04}, "gap_eV": {"r²SCAN+rVV10": 1.26, "HSE06-D3(BJ)": 1.68}, "dipole_e_Å": 0.0}]}, "structures": {"about": "Positions in Å of the reacting groups and the atoms that hold them, with the vacuum along +z. The slab is periodic in its plane, so two bonded atoms may be printed a cell apart. The minima and saddles are r²SCAN+rVV10's.", "the path's start": "Si1 0.01 2.21 17.59; Si5 1.94 5.55 17.59; Si10 0.01 -0.01 16.91; Si13 -1.92 3.33 16.92; Si14 1.94 3.32 16.93; Si17 0.00 6.66 16.92; Si18 3.86 6.66 16.90; Si89 -0.43 1.44 21.12; Si90 0.70 3.49 20.93; H91 -0.06 4.46 20.11; H92 0.90 4.09 22.28; H93 2.04 3.30 20.31; H94 0.34 0.35 20.48; H95 -0.62 1.09 22.56; H96 -1.77 1.51 20.49", "the saddle": "Si1 0.00 2.23 17.70; Si5 1.94 5.57 17.57; Si10 0.00 0.01 16.92; Si13 -1.92 3.33 16.91; Si14 1.93 3.33 16.94; Si17 -0.01 6.66 16.91; Si18 3.86 6.66 16.87; Si89 -0.56 1.92 20.10; Si90 0.94 3.80 20.65; H91 0.32 5.04 20.10; H92 0.98 3.89 22.13; H93 2.31 3.65 20.11; H94 -1.65 1.11 19.40; H95 0.21 0.84 20.79; H96 -1.52 2.61 21.04", "the path's end": "Si1 0.00 2.21 17.68; Si5 1.93 5.55 17.68; Si10 0.00 0.00 16.89; Si13 -1.92 3.32 16.90; Si14 1.92 3.33 16.92; Si17 0.01 6.65 16.90; Si18 3.85 6.65 16.89; Si89 -0.05 2.11 20.03; Si90 1.99 5.68 20.02; H91 0.70 5.23 20.61; H92 2.23 7.09 20.42; H93 3.09 4.84 20.56; H94 1.30 2.35 20.60; H95 -0.99 3.13 20.58; H96 -0.51 0.76 20.46"}, "run_times": ["relaxations with the learned potential PET-MAD and D3(BJ) (88 atoms): 55 s on 8 vCPUs (AMD EPYC).", "r²SCAN+rVV10 relaxation in our DFT code, with the learned potential PET-MAD choosing the steps, 7 runs (88 to 96 atoms): 64 to 193 s each on 16 vCPUs (AMD EPYC).", "r²SCAN+rVV10 single point in our DFT code, with a search for lower electronic states, 12 runs (88 to 96 atoms): 103 to 241 s each on 16 vCPUs (AMD EPYC, Intel Xeon).", "search for the step's paths with the learned potential PET-MAD and D3(BJ) (96 atoms): 6,218 s on 16 vCPUs (AMD EPYC).", "r²SCAN+rVV10 relaxation of a molecule in our DFT code, with the learned potential PET-MAD choosing the steps (8 atoms): 16 s on 8 vCPUs (AMD EPYC).", "r²SCAN+rVV10 single point of a molecule in our DFT code, with a search for lower electronic states (8 atoms): 25 s on 8 vCPUs (AMD EPYC).", "r²SCAN+rVV10 search for saddles and their ends in our DFT code, with the learned potential PET-MAD choosing the steps (96 atoms): 5,028 s on 16 vCPUs (AMD EPYC).", "rev-vdW-DF2 single point of a molecule in our DFT code, with a search for lower electronic states (8 atoms): 11 s on 8 vCPUs (AMD EPYC).", "RPBE single point of a molecule in our DFT code, with a search for lower electronic states (8 atoms): 6 s on 8 vCPUs (AMD EPYC).", "HSE06-D3(BJ) single point of a molecule in our DFT code, with a search for lower electronic states (8 atoms): 13 s on 8 vCPUs (AMD EPYC).", "rev-vdW-DF2 single point in our DFT code, with a search for lower electronic states (88 atoms): 106 s on 16 vCPUs (AMD EPYC).", "RPBE single point in our DFT code, with a search for lower electronic states (88 atoms): 96 s on 16 vCPUs (AMD EPYC).", "HSE06-D3(BJ) single point in our DFT code, with a search for lower electronic states (88 atoms): 16 s on one H200.", "rev-vdW-DF2 single points on 4 structures in our DFT code, with a search for lower electronic states (96 atoms): 443 s on 16 vCPUs (AMD EPYC).", "RPBE single points on 4 structures in our DFT code, with a search for lower electronic states (96 atoms): 214 s on 16 vCPUs (AMD EPYC).", "HSE06-D3(BJ) single points on 4 structures in our DFT code, with a search for lower electronic states (96 atoms): 53 s on one H200.", "r²SCAN+rVV10 force constants by finite differences in our DFT code, 5 runs (88 to 96 atoms): 864 to 3,760 s each on 16 vCPUs (AMD EPYC, Intel Xeon).", "r²SCAN+rVV10 force constants by finite differences in our DFT code (8 atoms): 80 s on 8 vCPUs (AMD EPYC)."]}